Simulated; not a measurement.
{"formula": "ScRhTe", "space_group": "F-43m", "property": "phonon spectrum", "method": {"name": "harmonic phonons by finite displacements in r²SCAN", "program": "The DFT code for the forces and phonopy 4.13 for the interpolation, with our own scripts for the force constants and sums", "known_error": "In our tests of r²SCAN on insulators without moments, the highest optical frequency at Γ, without any longitudinal shift, was typically 1.3% from the measured one (91 crystals) and the entropy at 298 K 1.2% (62), with nine in ten within about 6 and 4%, but one soft polar mode was 30% too low."}, "notes": ["The force constants are from frozen waves at 8 distinct wavevectors, on a superlattice that is at least 17 Å across.", "The LO–TO splitting is from Born charges and ε∞ found by perturbation theory with r²SCAN.", "The optical frequencies at Γ are without the shift of the longitudinal modes.", "The sums over the modes are given whether or not the crystal survives to each temperature, and leave out anharmonicity and thermal expansion.", "An instability between the calculated wavevectors could be missed, as could a weak one to a uniform strain.", "The Debye temperature is that of a Debye spectrum with the same mean frequency, and can lie far from the usual one, which rests on the sound waves.", "The dispersion's lines are in the reciprocal axes of the conventional cell, and run from Γ up to the wave that doubles the primitive cell. A point with * is interpolated, which is least sure for the lowest branches, and can make a real mode imaginary. At ζ = 0 the longitudinal modes have their shift for that direction.", "The values leave out spin–orbit coupling."], "caution": "The crystal's structure or ground state is in some doubt; see the notes after the results.", "values": {"has_imaginary_modes": false, "highest_frequency_cm-1": 260, "optical_frequencies_at_gamma_cm-1": [169, 169, 169, 224, 224, 224], "highest_longitudinal_frequency_at_gamma_cm-1": 249, "frequencies_at_zone_boundary_cm-1": {"L": [89, 89, 149, 163, 163, 166, 214, 214, 258], "X": [105, 105, 127, 151, 151, 168, 229, 229, 249]}, "dispersion_cm-1": {"(ζ, 0, 0)": {"ζ = 0": [0, 0, 0, 169, 169, 176, 224, 224, 249], "ζ = 1/4*": [35, 35, 65, 168, 168, 174, 226, 226, 249], "ζ = 1/2": [67, 67, 118, 163, 164, 164, 228, 228, 247], "ζ = 3/4*": [93, 93, 134, 157, 157, 161, 229, 229, 247], "ζ = 1": [105, 105, 127, 151, 151, 168, 229, 229, 249]}, "(ζ, ζ, 0)": {"ζ = 0": [0, 0, 0, 169, 169, 176, 224, 224, 249], "ζ = 1/4*": [48, 50, 88, 167, 168, 173, 218, 228, 255], "ζ = 1/2": [88, 97, 129, 153, 163, 174, 212, 228, 254], "ζ = 3/4*": [105, 117, 126, 144, 154, 173, 221, 228, 251], "ζ = 1": [105, 105, 127, 151, 151, 168, 229, 229, 249]}, "(ζ, ζ, ζ)": {"ζ = 0": [0, 0, 0, 169, 169, 176, 224, 224, 249], "ζ = 1/8*": [30, 30, 57, 168, 168, 175, 223, 223, 253], "ζ = 1/4": [58, 58, 105, 167, 167, 173, 220, 220, 259], "ζ = 3/8*": [80, 80, 137, 165, 165, 168, 216, 216, 260], "ζ = 1/2": [89, 89, 149, 163, 163, 166, 214, 214, 258]}}, "density_of_states": {"bin_width_cm-1": 20, "percent_of_modes": [0, 1, 2, 3, 9, 9, 9, 13, 20, 0, 8, 14, 11, 0]}, "mean_frequency_cm-1": 165, "mean_frequency_by_element_cm-1": {"Sc": 216, "Rh": 140, "Te": 140}, "debye_temperature_of_the_mean_frequency_K": 317, "widest_gap_cm-1": 33, "branch_groups": [{"branches": 6, "range_cm-1": [0, 179], "kinetic_energy_percent": {"Rh": 46, "Te": 46}}, {"branches": 2, "range_cm-1": [212, 229], "kinetic_energy_percent": {"Sc": 85}}, {"branches": 1, "range_cm-1": [246, 260], "kinetic_energy_percent": {"Sc": 84}}], "zero_point_energy_meV_per_atom": 30.8, "vibrational_free_energy_meV_per_atom": {"50 K": 30, "100 K": 27, "200 K": 9, "298 K": -20, "600 K": -153, "1000 K": -388}, "vibrational_entropy_J_per_K_mol_atoms": {"50 K": 2.7, "100 K": 10.5, "200 K": 23.9, "298 K": 33.0, "600 K": 49.9, "1000 K": 62.5}, "isochoric_heat_capacity_J_per_K_mol_atoms": {"50 K": 6.5, "100 K": 15.8, "200 K": 22.0, "298 K": 23.5, "600 K": 24.6, "1000 K": 24.8}, "isochoric_specific_heat_at_298_K_J_per_g_K": 0.256, "mean_on_site_force_constant_N_per_m": {"Sc": 129, "Rh": 131, "Te": 161}, "rms_displacement_along_one_axis_at_298_K_Å": {"Sc": 0.075, "Rh": 0.075, "Te": 0.069}, "rms_displacement_along_one_axis_at_0_K_Å": {"Sc": 0.044, "Rh": 0.036, "Te": 0.033}}, "structure": {"cell": {"a": 6.276}, "sites": [["Sc", "4a", 0, 0, 0], ["Rh", "4c", 0.25, 0.25, 0.25], ["Te", "4b", 0.5, 0.5, 0.5]], "relaxed_in": "r²SCAN", "starting_structure": "a calculated one from the Materials Project"}, "ground_state": {"method": "r²SCAN", "program": "dft", "energy_above_hull_meV_per_atom": 0, "magnetic_order": "none"}, "notes_on_the_results": {"notes": ["The zone's boundary is listed only where a wave doubles the cell. The softest mode there has 55% of its kinetic energy on Rh and 40% on Te, and moves the atoms mostly across the wavevector. Rh moves furthest.", "The remaining notes are on the crystal's structure and ground state.", "Without spin–orbit coupling, a narrow gap in r²SCAN of a compound of Sb, Te, Hg or Tl can be too wide as well as too narrow."]}, "run_times": {"this_property": ["r²SCAN single point, 3 runs (3 atoms, 1,024 k-points): 7 to 27 s each on 4 vCPUs (AMD EPYC), summing to 61 s.", "r²SCAN single point, 21 runs: from 14 s (6 atoms, 512 k-points) to 35 s (12 atoms, 256 k-points) on 16 vCPUs (AMD EPYC), summing to 9.2 min.", "r²SCAN DFPT permittivity and Born charges with their ground state (3 atoms, 7×7×7 k-mesh, further k-points of its own for the field's response): 11 s on 4 vCPUs (Intel Xeon 6975P-C).", "phonopy, phonon spectrum and thermal properties from given force constants (3 atoms): 2 s on 4 vCPUs (Intel Xeon).", "phonopy, phonon density of states from given force constants (3 atoms): 2 s on 4 vCPUs (Intel Xeon).", "phonopy, phonon dispersion from given force constants (3 atoms): 1 s on 4 vCPUs (Intel Xeon).", "Together these used 2.5 vCPU-hours."]}}